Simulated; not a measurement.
{"formula": "Mg(SH)Cl", "space_group": "P6_3mc", "property": "spin–orbit splittings at the band edges", "method": {"name": "r²SCAN with spin–orbit coupling", "program": "dft", "known_error": "In our tests on 11 semiconductors with no atom heavier than tellurium, r²SCAN's split-off energies were typically 5% under the measured ones (in Carrier and Wei, arXiv:cond-mat/0403409), while its gaps are usually too narrow, and its spin splittings have had only one test against measurement (Sakano et al., arXiv:1205.3005)."}, "notes": ["The bands, and so the gap, were made self-consistent with spin–orbit coupling, with no atom moved.", "The remaining notes are on the crystal's structure and ground state.", "The gap in r²SCAN+rVV10 is typically 20 to 30% too narrow, by our tests."], "values": {"r²SCAN_gap_without_the_coupling_eV": 4.2, "r²SCAN_gap_with_the_coupling_eV": 4.17, "valence_top_at": "Γ", "conduction_bottom_at": "Γ", "valence_spin_splitting_meV": 0, "valence_spin_splitting_coefficient_α_eV_Å": "under 0.05", "conduction_spin_splitting_meV": 0, "conduction_spin_splitting_coefficient_α_eV_Å": "under 0.05"}, "structure": {"cell": {"a": 3.81, "c": 11.8}, "sites": [["Mg", "2b", "1/3", "2/3", 0], ["H", "2a", 0, 0, 0.2132], ["S", "2a", 0, 0, 0.0996], ["Cl", "2b", "1/3", "2/3", 0.378]], "relaxed_in": "r²SCAN+rVV10", "starting_structure": "a calculated one, made by putting other elements into a structure from the Materials Project or the Crystallography Open Database and relaxing it with the learned potential PET-OMat"}, "ground_state": {"method": "r²SCAN+rVV10", "program": "dft", "energy_above_hull_meV_per_atom": 46, "magnetic_order": "none"}, "notes_on_the_results": {"notes": ["Without the coupling, neither edge is a threefold level that lies clear of the other bands, so no split-off energy is given.", "Spins at the valence edge: the band's two branches lie within 1 meV of each other. Near Γ they have no splitting that is linear in k, or one with a coefficient under 0.05 eV Å.", "Spins at the conduction edge: the band's two branches lie within 1 meV of each other. Near Γ they have no splitting that is linear in k, or one with a coefficient under 0.05 eV Å. The fit gives about 0.009, which is too small to be resolved here.", "The remaining notes are on the crystal's structure and ground state.", "The crystal lies 46 meV per atom above another structure of this formula, one from our own calculations in space group Pmn2_1."]}, "run_times": {"this_property": ["r²SCAN single point, 2 runs (8 atoms): 6 s (72 k-points) and 12 s (400 k-points) on 4 vCPUs (Intel Xeon).", "r²SCAN single point with band energies, 2 runs (8 atoms, 72 k-points): 7 s (bands at 3 k-points) and 12 s (bands at 63 k-points) on 4 vCPUs (Intel Xeon).", "r²SCAN+SOC single point with band energies (8 atoms, 72 k-points, with a search for the band edges over many further k-points): 23 s on 16 vCPUs (Intel Xeon).", "Together these used 8.6 vCPU-minutes."]}}